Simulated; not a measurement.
{"material": "NiAl(110) on TaSi₂(11−21) (C40 structure)", "family": "metal films on silicides and a germanide", "design": {"metal": "NiAl(110)", "substrate": "TaSi2(11-21)"}, "interface": "NiAl(110) on TaSi₂(11−21) (C40 structure)", "metal_structure": "caesium chloride", "model": "A clean film on a clean face, at 0 K. It is strained to a common cell with at least six of its atoms to a layer, and never to a smaller one or a multiple of that, even where the two lattices match, so it usually meets the face at many different sites. The work of adhesion is the work to part them, or twice the metal's surface energy if that is less. The contact angle follows from it by the Young–Dupré equation.", "method": "r²SCAN+rVV10 with PAW at 450 eV, in the DFT code. The learned potential PET-MAD searched for the face's reconstruction and the film's placing, and DFT relaxed the lowest that it found, with the ceramic's lower half held and the film's outer layers rigid. There is no dipole correction. Each material's crystal and surface energy, and an insulator's band edges, were calculated once beforehand, and aren't among this design's timed runs.", "check_against_measurements": {"summary": "No measurement of wetting was found for these crystals, so the values are unchecked. On insulating oxides and halides, the same method's changes were 0.73 J/m² off, against 0.84 for predicting none.", "properties": {}}, "warnings": ["The film is perfectly ordered, and none of its elements is let gather at a face. Its contact angle is only formal."], "work_of_adhesion_J_per_m2": 3.16, "work_to_part_J_per_m2": 3.16, "work_to_part_before_sides_relax_J_per_m2": 4.31, "work_to_part_by_PET_MAD_J_per_m2": 2.64, "given_back_as_sides_relax_J_per_m2": {"film": 1.01, "ceramic": 0.14}, "contact_angle_degrees": 54, "metal_surface_energy_J_per_m2": 2.0, "ceramic_surface_energy_mean_of_both_faces_J_per_m2": 2.35, "first_layer_above_highest_ceramic_atom_angstrom": 1.78, "first_layer_to_nearest_ceramic_atom": {"Al–Si": {"least_angstrom": 2.44, "mean_angstrom": 2.86, "film_atoms": 10, "film_atoms_near_the_least": 7, "near_means_within_angstrom": 0.35}, "Al–Ta": {"least_angstrom": 2.58, "mean_angstrom": 2.9, "film_atoms": 10, "film_atoms_near_the_least": 6, "near_means_within_angstrom": 0.35}, "Ni–Si": {"least_angstrom": 2.19, "mean_angstrom": 2.34, "film_atoms": 10, "film_atoms_near_the_least": 9, "near_means_within_angstrom": 0.35}, "Ni–Ta": {"least_angstrom": 2.65, "mean_angstrom": 3.05, "film_atoms": 10, "film_atoms_near_the_least": 6, "near_means_within_angstrom": 0.35}}, "in_the_top_angstrom_of_a_cell_of_the_bare_face": "6 Si and 3 Ta", "area_angstrom2": 115.2, "film_principal_strains": [0.0103, -0.0125], "angle_as_laid_between_film_shortest_in_plane_bond_and_face_shortest_repeat_degrees": 25.8, "k_mesh": [3, 2, 1], "crystals": ["TaSi₂ is indexed in P6422, with a = 4.767 Å, c = 6.556 Å, as DFT relaxed it. It started from the Crystallography Open Database's entry 1532207, which PET-MAD relaxed first.", "NiAl is indexed in Pm-3m, with a = 2.857 Å, as DFT relaxed it. It started from the Crystallography Open Database's entry 9008802, which PET-MAD relaxed first."], "structure_relaxed_by_PET_MAD": {"cell_angstrom": [[8.105, 0.0, 0.0], [-0.304, 14.21, 0.0], [0.0, 0.0, 26.597]], "elements": ["Si", "Si", "Ta", "Ta", "Si", "Si", "Ta", "Ta", "Si", "Si", "Si", "Si", "Si", "Si", "Ta", "Ta", "Si", "Si", "Si", "Si", "Ta", "Ta", "Si", "Si", "Ta", "Ta", "Si", "Si", "Si", "Si", "Si", "Si", "Ta", "Ta", "Si", "Si", "Si", "Si", "Ta", "Ta", "Si", "Si", "Ta", "Ta", "Si", "Si", "Si", "Si", "Si", "Si", "Ta", "Ta", "Si", "Si", "Si", "Si", "Ta", "Ta", "Si", "Si", "Ta", "Ta", "Si", "Si", "Si", "Si", "Si", "Si", "Ta", "Ta", "Si", "Si", "Al", "Al", "Al", "Al", "Al", "Al", "Al", "Al", "Al", "Al", "Ni", "Ni", "Ni", "Ni", "Ni", "Ni", "Ni", "Ni", "Ni", "Ni", "Al", "Al", "Al", "Al", "Al", "Al", "Al", "Al", "Al", "Al", "Ni", "Ni", "Ni", "Ni", "Ni", "Ni", "Ni", "Ni", "Ni", "Ni", "Al", "Al", "Al", "Al", "Al", "Al", "Al", "Al", "Al", "Al", "Ni", "Ni", "Ni", "Ni", "Ni", "Ni", "Ni", "Ni", "Ni", "Ni", "Al", "Al", "Al", "Al", "Al", "Al", "Al", "Al", "Al", "Al", "Ni", "Ni", "Ni", "Ni", "Ni", "Ni", "Ni", "Ni", "Ni", "Ni"], "positions_angstrom": [[6.675, 4.74, 5.5], [2.47, 11.846, 5.5], [0.03, 2.428, 5.718], [3.931, 9.533, 5.718], [1.453, 0.162, 5.658], [5.353, 7.267, 5.658], [1.06, 5.326, 5.982], [4.961, 12.43, 5.982], [3.996, 0.518, 5.812], [7.897, 7.623, 5.812], [2.499, 3.129, 5.872], [6.399, 10.234, 5.872], [5.675, 2.537, 6.167], [1.47, 9.642, 6.167], [4.274, 4.926, 6.389], [0.069, 12.031, 6.389], [7.098, 0.098, 6.205], [2.894, 7.203, 6.205], [1.434, 1.582, 7.733], [5.334, 8.687, 7.733], [6.715, 6.362, 7.795], [2.51, 13.466, 7.795], [-0.016, 4.035, 7.862], [3.884, 11.14, 7.862], [3.928, 2.273, 8.046], [7.829, 9.378, 8.046], [1.133, 6.946, 8.087], [5.033, 14.051, 8.087], [2.431, 4.708, 8.165], [6.332, 11.813, 8.165], [4.202, 6.522, 8.469], [-0.003, 13.627, 8.469], [7.039, 1.767, 8.523], [2.834, 8.872, 8.523], [5.671, 4.117, 8.577], [1.466, 11.222, 8.577], [0.005, 5.576, 9.964], [3.889, 12.671, 9.961], [1.417, 3.219, 10.034], [5.291, 10.315, 10.014], [2.833, 0.899, 10.048], [6.718, 7.999, 10.021], [2.464, 6.248, 10.408], [6.36, 13.351, 10.441], [3.932, 3.836, 10.391], [7.785, 10.926, 10.372], [5.276, 1.569, 10.385], [1.035, 8.684, 10.341], [7.014, 3.389, 10.704], [2.802, 10.483, 10.674], [5.65, 5.732, 10.801], [1.41, 12.817, 10.785], [0.351, 0.962, 10.805], [4.269, 8.051, 10.792], [2.895, 2.435, 12.151], [6.737, 9.467, 12.137], [4.223, 0.072, 12.18], [0.028, 7.227, 12.205], [1.416, 4.865, 12.306], [5.264, 11.931, 12.274], [5.356, 3.089, 12.655], [1.085, 10.184, 12.53], [3.806, 5.609, 12.679], [-0.386, 12.582, 12.735], [6.675, 0.616, 12.894], [2.452, 7.872, 12.63], [1.726, 0.261, 12.805], [5.596, 7.421, 12.991], [0.344, 2.575, 12.864], [4.22, 9.7, 12.818], [7.139, 5.02, 12.999], [2.855, 11.97, 13.069], [8.721, 8.72, 14.837], [13.49, 8.973, 15.094], [8.859, 11.555, 14.976], [12.848, 11.624, 15.008], [8.747, 14.548, 15.135], [12.83, 14.462, 14.948], [8.882, 17.256, 15.305], [12.655, 17.13, 15.25], [8.904, 20.05, 14.853], [12.804, 19.723, 15.016], [11.778, 7.334, 14.487], [7.015, 6.938, 14.857], [10.858, 10.129, 14.976], [6.707, 10.906, 13.891], [10.818, 13.206, 14.955], [6.82, 13.161, 14.963], [10.775, 15.791, 14.343], [6.699, 15.867, 15.027], [10.65, 18.254, 13.956], [6.687, 18.412, 15.045], [11.032, 8.644, 16.916], [7.008, 8.663, 17.089], [10.915, 11.568, 17.017], [6.869, 11.496, 16.905], [10.866, 14.44, 17.033], [6.808, 14.385, 17.066], [10.816, 17.231, 17.106], [6.779, 17.203, 17.129], [10.806, 20.071, 16.96], [6.72, 20.028, 17.036], [9.016, 7.251, 16.948], [13.108, 7.268, 16.884], [9.002, 10.068, 17.024], [12.953, 10.142, 17.122], [8.868, 12.957, 16.987], [12.911, 12.981, 16.998], [8.814, 15.816, 17.196], [12.901, 15.773, 17.132], [8.779, 18.72, 17.092], [12.841, 18.608, 17.14], [8.986, 8.695, 19.077], [13.039, 8.695, 19.077], [8.925, 11.537, 19.077], [12.978, 11.537, 19.077], [8.864, 14.379, 19.077], [12.917, 14.379, 19.077], [8.804, 17.221, 19.077], [12.856, 17.221, 19.077], [8.743, 20.063, 19.077], [12.796, 20.063, 19.077], [11.043, 7.274, 19.077], [6.99, 7.274, 19.077], [10.982, 10.116, 19.077], [6.929, 10.116, 19.077], [10.921, 12.958, 19.077], [6.869, 12.958, 19.077], [10.86, 15.8, 19.077], [6.808, 15.8, 19.077], [10.8, 18.642, 19.077], [6.747, 18.642, 19.077], [11.012, 8.695, 21.097], [6.96, 8.695, 21.097], [10.952, 11.537, 21.097], [6.899, 11.537, 21.097], [10.891, 14.379, 21.097], [6.838, 14.379, 21.097], [10.83, 17.221, 21.097], [6.777, 17.221, 21.097], [10.769, 20.063, 21.097], [6.716, 20.063, 21.097], [9.017, 7.274, 21.097], [13.069, 7.274, 21.097], [8.956, 10.116, 21.097], [13.008, 10.116, 21.097], [8.895, 12.958, 21.097], [12.948, 12.958, 21.097], [8.834, 15.8, 21.097], [12.887, 15.8, 21.097], [8.773, 18.642, 21.097], [12.826, 18.642, 21.097]]}, "structure_relaxed_by_DFT": {"cell_angstrom": [[8.105, 0.0, 0.0], [-0.304, 14.21, 0.0], [0.0, 0.0, 26.597]], "elements": ["Si", "Si", "Ta", "Ta", "Si", "Si", "Ta", "Ta", "Si", "Si", "Si", "Si", "Si", "Si", "Ta", "Ta", "Si", "Si", "Si", "Si", "Ta", "Ta", "Si", "Si", "Ta", "Ta", "Si", "Si", "Si", "Si", "Si", "Si", "Ta", "Ta", "Si", "Si", "Si", "Si", "Ta", "Ta", "Si", "Si", "Ta", "Ta", "Si", "Si", "Si", "Si", "Si", "Si", "Ta", "Ta", "Si", "Si", "Si", "Si", "Ta", "Ta", "Si", "Si", "Ta", "Ta", "Si", "Si", "Si", "Si", "Si", "Si", "Ta", "Ta", "Si", "Si", "Al", "Al", "Al", "Al", "Al", "Al", "Al", "Al", "Al", "Al", "Ni", "Ni", "Ni", "Ni", "Ni", "Ni", "Ni", "Ni", "Ni", "Ni", "Al", "Al", "Al", "Al", "Al", "Al", "Al", "Al", "Al", "Al", "Ni", "Ni", "Ni", "Ni", "Ni", "Ni", "Ni", "Ni", "Ni", "Ni", "Al", "Al", "Al", "Al", "Al", "Al", "Al", "Al", "Al", "Al", "Ni", "Ni", "Ni", "Ni", "Ni", "Ni", "Ni", "Ni", "Ni", "Ni", "Al", "Al", "Al", "Al", "Al", "Al", "Al", "Al", "Al", "Al", "Ni", "Ni", "Ni", "Ni", "Ni", "Ni", "Ni", "Ni", "Ni", "Ni"], "positions_angstrom": [[6.675, 4.74, 5.5], [2.47, 11.846, 5.5], [0.03, 2.428, 5.718], [3.931, 9.533, 5.718], [1.453, 0.162, 5.658], [5.353, 7.267, 5.658], [1.06, 5.326, 5.982], [4.961, 12.43, 5.982], [3.996, 0.518, 5.812], [7.897, 7.623, 5.812], [2.499, 3.129, 5.872], [6.399, 10.234, 5.872], [5.675, 2.537, 6.167], [1.47, 9.642, 6.167], [4.274, 4.926, 6.389], [0.069, 12.031, 6.389], [7.098, 0.098, 6.205], [2.894, 7.203, 6.205], [1.434, 1.582, 7.733], [5.334, 8.687, 7.733], [6.715, 6.362, 7.795], [2.51, 13.466, 7.795], [-0.016, 4.035, 7.862], [3.884, 11.14, 7.862], [3.928, 2.273, 8.046], [7.829, 9.378, 8.046], [1.133, 6.946, 8.087], [5.033, 14.051, 8.087], [2.431, 4.708, 8.165], [6.332, 11.813, 8.165], [4.202, 6.522, 8.469], [-0.003, 13.627, 8.469], [7.039, 1.767, 8.523], [2.834, 8.872, 8.523], [5.671, 4.117, 8.577], [1.466, 11.222, 8.577], [0.009, 5.579, 9.977], [3.898, 12.675, 9.976], [1.433, 3.227, 10.048], [5.305, 10.322, 10.027], [2.836, 0.894, 10.06], [6.727, 7.985, 10.042], [2.474, 6.227, 10.434], [6.364, 13.337, 10.469], [3.949, 3.816, 10.415], [7.809, 10.906, 10.387], [5.274, 1.559, 10.422], [1.04, 8.668, 10.368], [7.023, 3.379, 10.706], [2.803, 10.482, 10.661], [5.648, 5.728, 10.824], [1.42, 12.814, 10.802], [0.364, 0.964, 10.823], [4.265, 8.051, 10.804], [2.88, 2.454, 12.206], [6.748, 9.483, 12.184], [4.218, 0.044, 12.204], [0.011, 7.214, 12.232], [1.428, 4.852, 12.348], [5.313, 11.921, 12.311], [5.385, 3.088, 12.671], [1.12, 10.19, 12.551], [3.805, 5.63, 12.692], [-0.369, 12.594, 12.735], [6.668, 0.616, 12.918], [2.428, 7.854, 12.69], [1.74, 0.259, 12.827], [5.584, 7.442, 13.014], [0.318, 2.583, 12.873], [4.21, 9.708, 12.812], [7.109, 5.021, 13.002], [2.852, 11.979, 13.078], [8.632, 8.778, 14.825], [13.451, 8.988, 15.111], [8.875, 11.592, 14.98], [12.834, 11.649, 15.01], [8.73, 14.57, 15.129], [12.813, 14.498, 14.95], [8.856, 17.281, 15.298], [12.657, 17.152, 15.253], [8.914, 20.138, 14.814], [12.788, 19.75, 15.024], [11.705, 7.351, 14.56], [6.971, 6.972, 14.881], [10.858, 10.13, 14.986], [6.729, 10.919, 13.943], [10.802, 13.23, 14.947], [6.787, 13.209, 14.887], [10.758, 15.801, 14.354], [6.684, 15.89, 15.04], [10.69, 18.295, 14.036], [6.68, 18.45, 15.045], [11.022, 8.645, 16.886], [6.987, 8.685, 17.072], [10.897, 11.597, 16.989], [6.848, 11.512, 16.854], [10.846, 14.471, 17.002], [6.793, 14.386, 17.029], [10.791, 17.259, 17.064], [6.768, 17.233, 17.104], [10.79, 20.104, 16.919], [6.708, 20.051, 17.012], [8.991, 7.294, 16.931], [13.104, 7.282, 16.895], [8.996, 10.085, 17.004], [12.909, 10.17, 17.117], [8.852, 12.971, 16.987], [12.884, 13.003, 17.005], [8.775, 15.821, 17.187], [12.902, 15.783, 17.13], [8.76, 18.778, 17.064], [12.833, 18.64, 17.139], [8.973, 8.717, 19.051], [13.026, 8.717, 19.051], [8.912, 11.559, 19.051], [12.965, 11.559, 19.051], [8.852, 14.401, 19.051], [12.904, 14.401, 19.051], [8.791, 17.243, 19.051], [12.844, 17.243, 19.051], [8.73, 20.085, 19.051], [12.783, 20.085, 19.051], [11.03, 7.296, 19.051], [6.978, 7.296, 19.051], [10.969, 10.138, 19.051], [6.917, 10.138, 19.051], [10.908, 12.98, 19.051], [6.856, 12.98, 19.051], [10.848, 15.822, 19.051], [6.795, 15.822, 19.051], [10.787, 18.664, 19.051], [6.734, 18.664, 19.051], [11.0, 8.717, 21.072], [6.947, 8.717, 21.072], [10.939, 11.559, 21.072], [6.886, 11.559, 21.072], [10.878, 14.401, 21.072], [6.825, 14.401, 21.072], [10.817, 17.243, 21.072], [6.765, 17.243, 21.072], [10.756, 20.085, 21.072], [6.704, 20.085, 21.072], [9.004, 7.296, 21.072], [13.056, 7.296, 21.072], [8.943, 10.138, 21.072], [12.996, 10.138, 21.072], [8.882, 12.98, 21.072], [12.935, 12.98, 21.072], [8.821, 15.822, 21.072], [12.874, 15.822, 21.072], [8.76, 18.664, 21.072], [12.813, 18.664, 21.072]]}, "run_times": ["search of a film's placings with PET-MAD (152 atoms): 155 s on 16 vCPUs (AMD EPYC).", "r²SCAN+rVV10 relaxation of a slab, 5 runs (72 to 152 atoms): 69 to 1,317 s each on 16 vCPUs (AMD EPYC, Intel Xeon)."]}